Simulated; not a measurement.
{"formula": "TlAuCl2F2", "space_group": "C2/c", "property": "effective masses", "method": {"name": "r²SCAN+rVV10 without spin–orbit coupling or phonons, as the bare bands' conductivity masses, averaged over each edge's carriers at 300 K", "program": "The DFT code and BoltzTraP2 26.3.1", "known_error": "In our tests against HSE06 with spin–orbit coupling, r²SCAN's mean masses were 8% off for the electrons of 12 semiconductors and 13% off for the holes of nine, which were mostly too light."}, "notes": ["A carrier's mass is the harmonic mean over directions.", "The distance to the next band is the least at one k-point, among the states within 0.1 eV of the edge.", "Spin–orbit coupling on its heavy atoms can change the masses markedly.", "Coordinates of k are in the reciprocal axes of the conventional cell.", "The remaining notes are on the crystal's structure and ground state.", "In our tests on compounds of Rh, Ir, Pd, Pt or Au with oxygen or a halogen, the gap in r²SCAN+rVV10 was typically 30 to 50% narrower than HSE06's, which may itself be too wide."], "caution": "The crystal's structure or ground state is in some doubt; see the notes after the results.", "structure": {"cell": {"a": 11.908, "b": 4.825, "c": 9.818, "beta": 107.47}, "sites": [["Tl", "4e", 0, 0.2058, 0.25], ["Au", "4c", 0.25, 0.25, 0], ["Cl", "8f", 0.1842, 0.0962, 0.6165], ["F", "8f", 0.0888, 0.3104, 0.8833]], "relaxed_in": "r²SCAN+rVV10", "starting_structure": "a calculated one, made by putting other elements into a structure from the Materials Project or the Crystallography Open Database and relaxing it with the learned potential PET-OMat"}, "values": {"electron_mass_mₑ": 2.9, "electron_masses_by_direction_mₑ": {"at 12° from the normal to the bc plane": 1.9, "along b": 2.4, "at 12° from c": 9.6}, "electron_mass_within_layers_mₑ": 2.2, "electron_density_of_states_mass_mₑ": 5.7, "effective_density_of_conduction_states_at_300_K_per_cm3": 3.4e+20, "conduction_bottom_at": "zone-boundary point k = (0.5, 0.5, −0.5)", "distance_to_the_next_conduction_band_eV": 0.19, "hole_mass_mₑ": 1.5, "hole_masses_by_direction_mₑ": {"at 5° from [10−1]": 0.93, "along b": 1.7, "at 17° from [101]": 3.8}, "hole_mass_within_layers_mₑ": 2.1, "hole_density_of_states_mass_mₑ": 2.8, "effective_density_of_valence_states_at_300_K_per_cm3": 1.2e+20, "valence_top_at": "zone-boundary point k = (0.5, 0.5, −0.5)", "distance_to_the_next_valence_band_eV": 0.16}, "ground_state": {"method": "r²SCAN+rVV10", "program": "dft", "energy_above_hull_meV_per_atom": 92, "magnetic_order": "none"}, "notes_on_the_results": {"notes": ["The remaining notes are on the crystal's structure and ground state.", "The crystal's relaxation moved far from the starting structure."]}, "run_times": {"this_property": ["r²SCAN+rVV10 single point with band energies, 5 runs (12 atoms, 36 k-points): from 11 s (bands at 69 k-points) to 22 s (bands at 278 k-points) on 16 vCPUs (Intel Xeon), summing to 86 s.", "r²SCAN+rVV10 single point with band energies (12 atoms, 36 k-points, bands at 22 k-points): 25 s on 4 vCPUs (Intel Xeon).", "BoltzTraP2, band interpolation and Boltzmann transport (12 atoms, 4 bands, 602 irreducible k-points): 34 s on 4 vCPUs (AMD EPYC).", "Together these used 27 vCPU-minutes."]}}